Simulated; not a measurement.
{"formula": "ThGeSe", "space_group": "I4/mmm", "property": "surface energy and work function", "of": {"face": "(1 0 1)", "terminations": ["Se, with Th at 0.71 Å beneath it as cut", "Ge, with Se at 0.75 Å beneath it as cut"]}, "method": {"name": "r²SCAN on a slab", "program": "dft", "known_error": "In our r²SCAN tests, work functions were 0.2 eV too low on average and up to 0.7 (37 faces of 16 crystals), and five elements' mean surface energies within 21% of measurement; compounds' are untested."}, "notes": ["The surface stress is rough: in our test on one face of a metal, it went from 0.8 to 1.9 N/m with the mesh and the thickness.", "The cut breaks 10.9 Th–Se (3.04 Å), 5.4 Ge–Ge (2.87 Å) and 5.4 Th–Ge (3.09 Å) bonds per nm², for the two new faces together.", "The slab's two sides differ, so its energy and stress are their means, and any pair of numbers is in the order of the terminations.", "The slab is bare and stoichiometric. A learned potential (PET-OMat) chose its cut and starting positions, from which r²SCAN relaxed it, with its middle held. A reconstruction may have been missed, and no other thickness was tried.", "The values leave out spin–orbit coupling."], "values": {"mean_surface_energy_J_per_m2": 1.13, "work_function_eV": [3.75, 4.83], "mean_tensile_surface_stress_averaged_over_directions_N_per_m": 1.5, "outer_atoms_move_out_from_slab_middle_A": [{"Se": 0.02}, {"Ge": -0.17}]}, "structure": {"cell": {"a": 4.064, "c": 17.623}, "sites": [["Th", "4e", 0, 0, 0.1323], ["Ge", "4c", 0, 0.5, 0], ["Se", "4e", 0, 0, 0.3117]], "relaxed_in": "r²SCAN", "starting_structure": "a calculated one from the Materials Project", "slab": {"atoms": 24, "thickness_A": 15.8, "surface_cell": {"a": 4.06, "b": 9.27, "gamma": 102.7}}}, "ground_state": {"method": "r²SCAN", "program": "dft", "energy_above_hull_meV_per_atom": 0, "magnetic_order": "none"}, "notes_on_the_results": {"notes": ["Another cut of this face gives 1.07 J/m²."]}, "run_times": {"this_property": ["The learned potential PET-OMat, first guess at the structure, which DFT may not use (6 atoms): 10 s on 4 vCPUs (Intel Xeon).", "The learned potential PET-OMat, screening and relaxations of candidate slabs, 3 runs (at most 112 atoms): from 37 s (1 face) to 2.1 min (12 faces) on 16 vCPUs, summing to 3.5 min.", "r²SCAN relaxation in a fixed cell (12 atoms, 81 k-points, cell with vacuum, 4 steps): 21 s on 4 vCPUs (Intel Xeon 6975P-C).", "r²SCAN relaxation in a fixed cell, 4 runs (cell with vacuum): from 74 s (24 atoms, 36 k-points, 6 steps) to 2.0 min (60 atoms, 18 k-points, 6 steps) on 16 vCPUs (AMD EPYC), summing to 6.2 min.", "r²SCAN single point, 5 runs: from 54 s (6 atoms, 1,568 k-points) to 2.6 min (12 atoms, 714 k-points) on 4 vCPUs, summing to 10 min.", "r²SCAN single point, 5 runs: from 55 s (24 atoms, 84 k-points, cell with vacuum) to 1.8 min (60 atoms, 42 k-points, cell with vacuum) on 16 vCPUs, summing to 6.2 min.", "Together these used 5.0 vCPU-hours.", "These runs were for 5 cuts of its faces together."]}}